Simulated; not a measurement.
{"material": "amorphous SiO₂/largely crystalline HfO₂ with an oxide layer of 75% Ge and 25% Pa", "family": "dipole layers between amorphous silica and largely crystalline hafnia", "design": {"dopant": "Pa", "codopant": "Ge", "share": 75}, "added_cations_1e14_per_cm2": {"Ge": 5.44, "Pa": 1.81}, "method": "Learned potentials made this structure. NEP89 quenched the two films, and PET-MAD relaxed them, and then, with every mass set to 25 u, melted the middle of the stack at 5000 K, held it at 3200 K for 4.5 ps, cooled it to 1400 K in 9 ps and then to 100 K, and relaxed it. r²SCAN at 500 eV (PAW, Γ point, dipole correction) then relaxed it for up to 12 steps, towards 0.12 eV/Å. Atoms tagged 0 stayed where the potentials put them, and those tagged 2 moved as one body. The undoped stacks' and crystalline oxides' values were calculated beforehand in the DFT code, with the same PAW files. A threshold shift is the vacuum step of a blank, which is the same stack with a layer of HfO₂, less this stack's.", "check_against_measurements": "This method missed its check: for six elements, differences between mean shifts were 0.32 V off, where 0.25 was allowed and predicting no change gives 0.44. That supports a large change's direction, and not its size. The other quantities are unchecked. No measured shift was compared for Ge. No measured shift was compared for Pa.", "limits": "There is no silicon channel, gate metal or fixed charge, and the layer was put at the interface by hand. The potentials have no explicit long-range electrostatics. PET-MAD's energies favour large dipoles more than r²SCAN's do, so it probably exaggerates differences between layers. The slab's free faces can set its gap. The melt's height is fixed by an assumed volume for each oxide, which the added thickness mostly repeats.", "note": "This is one small glass. Its step scatters from glass to glass by 0.6 to 1.2 V, depending on the layer, so only the mean of many is a prediction. A state's shares are as the DFT code divides it among the atoms, and another division would give other shares.", "zero_of_the_shifts": "The blank only adds HfO₂ to HfO₂, which should shift nothing, yet its vacuum step lies 0.26 ± 0.05 V from that of the stack with no layer, for an unknown cause. So the zero of these shifts is unsure by about that much, and those from the blank were mostly more negative than the measured ones. This layer's mean shift is negative from the blank and positive from the stack with no layer, so the calculation doesn't show which way it moves a threshold.", "threshold_shift_of_all_cells_V": {"mean": -0.126, "standard_error": 0.066, "cells": 125, "mean_from_the_stack_with_no_layer": 0.135}, "r2SCAN": {"vacuum_step_hafnia_less_silica_eV": -2.918, "slab_gap_eV": 2.321, "highest_filled_state_shares": {"Si": 0.04, "O": 0.96, "Hf": 0.0, "Pa": 0.0, "Ge": 0.0}, "lowest_empty_state_shares": {"Si": 0.0, "O": 0.09, "Hf": 0.01, "Pa": 0.9, "Ge": 0.0}, "threshold_shift_V": 1.438, "largest_force_left_eV_per_angstrom": 0.085, "dopants": {"Ge": {"effective_coordination_number": 4.27, "oxygen_bond_angstrom": 1.789, "share_of_its_oxygens_on_Si": 0.41, "share_of_its_oxygens_on_Hf": 0.41}, "Pa": {"effective_coordination_number": 4.38, "oxygen_bond_angstrom": 2.13, "share_of_its_oxygens_on_Si": 0.3, "share_of_its_oxygens_on_Hf": 0.5}}, "Si_O_Si_bridges": 41, "oxygens_on_one_Si": 15, "O_O_bonds": 0}, "structure_from_the_learned_potentials": {"cell_angstrom": [10.5, 10.5, 29.0], "elements": "Si O Si O O O O O O Si O O Si O O O Si O O O Si O O O Si O O O O O Si O Si Si Si Si Si Si O O O O O Si Si O O O Si O O Si O Si Si O O Si O Si O O O O Si O O O O O Si O O Hf O O O O O O O O Hf Hf O Hf O O Hf O O O O O O O O O Hf Hf Hf Hf Hf Hf Hf O Hf O O O O O Hf Hf Hf Hf O O O Hf O O O Hf O O O Hf O O O O O Hf Hf O O O O Hf O Hf O O O O Pa O Ge Ge Ge Ge O O O Ge O O Ge O O O O O O O O Pa O", "tags": "0010100110000100011111110000010100001110001101101101011001100100011011102112212211121121212121122212121112211112112122112222112222121221121212211111111111111111111111111", "positions_angstrom": [[4.132, 8.754, 5.791], [2.688, 8.373, 5.089], [9.788, 0.596, 13.771], [7.721, 10.191, 6.152], [9.04, 9.757, 14.433], [3.812, 10.216, 6.399], [1.936, 1.716, 5.909], [4.162, 4.548, 10.367], [7.345, 7.629, 14.25], [5.612, 3.394, 6.503], [0.353, 2.418, 7.999], [10.269, 0.332, 6.505], [8.254, 7.881, 8.326], [9.239, 2.784, 10.196], [8.756, 3.938, 7.761], [3.432, 5.638, 8.209], [9.342, 2.672, 8.592], [4.228, 10.155, 10.187], [2.666, 5.124, 12.13], [9.098, 1.28, 12.462], [3.448, 3.536, 11.495], [8.062, 7.49, 9.829], [6.315, 1.747, 13.364], [1.653, 6.51, 10.122], [0.407, 1.832, 6.461], [3.043, 1.366, 8.179], [9.001, 9.326, 8.309], [4.945, 4.82, 6.079], [0.233, 7.231, 5.41], [1.022, 6.82, 12.747], [9.237, 6.753, 5.849], [3.669, 7.933, 9.222], [8.638, 3.799, 6.134], [2.546, 6.866, 8.834], [3.883, 5.871, 6.654], [1.753, 7.31, 5.936], [2.22, 6.664, 11.659], [9.11, 2.793, 11.818], [3.826, 2.227, 10.475], [9.83, 2.774, 5.634], [2.514, 5.866, 5.759], [5.71, 3.415, 8.107], [1.866, 0.583, 10.662], [4.244, 8.565, 10.559], [7.04, 8.724, 5.933], [7.997, 3.604, 12.618], [3.91, 5.259, 16.129], [8.46, 1.379, 8.115], [5.583, 4.156, 9.63], [0.829, 0.48, 13.217], [4.424, 7.41, 6.679], [8.218, 8.548, 15.242], [5.634, 8.903, 5.129], [6.806, 6.802, 10.568], [1.984, 1.1, 12.225], [9.16, 6.843, 7.472], [8.917, 5.226, 5.421], [3.241, 0.922, 9.782], [5.423, 6.643, 17.802], [3.354, 1.25, 6.61], [6.888, 8.104, 7.454], [10.346, 3.745, 12.302], [7.098, 3.296, 5.838], [4.581, 2.198, 6.099], [8.854, 0.055, 7.265], [7.528, 6.248, 11.88], [6.175, 4.878, 13.758], [1.863, 7.658, 7.556], [5.722, 7.983, 10.872], [7.485, 5.357, 16.395], [4.071, 6.636, 16.899], [8.114, 7.74, 5.186], [9.209, 1.588, 23.857], [6.446, 1.631, 18.556], [0.567, 7.417, 19.038], [6.4, 1.586, 23.907], [9.21, 5.09, 23.854], [3.116, 8.556, 20.294], [1.47, 3.337, 22.095], [3.965, 8.587, 23.858], [5.336, 5.022, 19.764], [7.624, 3.29, 18.348], [1.329, 1.305, 18.611], [0.004, 10.335, 23.483], [1.699, 1.873, 16.61], [3.993, 3.44, 19.715], [3.96, 1.593, 23.853], [8.04, 5.088, 20.172], [7.837, 1.588, 22.384], [2.764, 1.574, 20.089], [4.001, 6.836, 21.898], [2.649, 10.214, 18.198], [9.216, 8.589, 23.857], [1.857, 9.665, 15.751], [1.212, 6.429, 16.604], [3.957, 5.091, 23.858], [6.399, 5.086, 23.908], [3.995, 3.344, 21.898], [6.902, 5.218, 18.303], [5.254, 6.837, 23.484], [9.313, 6.732, 19.797], [2.588, 5.088, 22.382], [9.287, 3.324, 19.691], [4.285, 6.861, 19.828], [3.384, 3.326, 16.339], [6.72, 3.338, 22.094], [0.007, 6.837, 23.479], [7.733, 7.169, 18.525], [7.981, 1.638, 20.214], [5.245, 1.607, 20.06], [0.018, 1.609, 20.132], [9.246, 3.336, 21.9], [1.326, 5.448, 18.536], [3.906, 10.12, 16.146], [7.837, 5.088, 22.383], [4.07, 10.28, 19.673], [9.249, 10.336, 21.9], [1.15, 5.088, 23.905], [4.432, 3.271, 12.794], [9.194, 10.478, 19.829], [1.15, 1.586, 23.911], [6.406, 8.589, 23.909], [6.723, 10.336, 22.092], [5.249, 3.338, 23.482], [5.525, 8.653, 19.379], [3.842, 8.085, 16.272], [6.725, 6.839, 22.097], [5.257, 10.336, 23.482], [1.473, 10.338, 22.095], [4.0, 10.334, 21.901], [5.103, 0.193, 17.767], [9.25, 6.839, 21.897], [2.427, 3.666, 18.236], [2.592, 8.589, 22.384], [2.586, 1.588, 22.384], [0.129, 4.873, 20.044], [2.827, 5.205, 20.24], [1.476, 6.839, 22.09], [3.025, 6.716, 18.23], [10.5, 3.336, 23.484], [8.604, 8.606, 20.323], [7.841, 8.588, 22.385], [1.156, 8.586, 23.907], [7.577, 10.313, 18.564], [6.349, 3.297, 10.771], [0.044, 10.165, 18.324], [0.894, 4.845, 13.645], [3.261, 7.919, 11.734], [6.871, 8.698, 18.149], [4.762, 1.127, 13.788], [9.181, 5.724, 16.158], [0.116, 2.585, 16.187], [9.39, 7.66, 16.076], [2.123, 3.696, 14.818], [4.965, 3.068, 17.889], [6.233, 3.411, 12.605], [10.167, 2.52, 17.908], [4.146, 1.719, 15.431], [7.498, 5.99, 13.589], [9.146, 5.706, 14.278], [3.385, 0.587, 12.858], [9.763, 1.634, 15.045], [9.643, 5.472, 17.934], [7.129, 8.971, 16.423], [10.311, 4.251, 15.768], [2.068, 2.744, 12.14], [6.286, 5.648, 9.545], [1.098, 8.451, 17.121], [5.033, 10.053, 14.588]]}, "structure_after_r2SCAN": {"cell_angstrom": [10.5, 10.5, 29.0], "elements": "Si O Si O O O O O O Si O O Si O O O Si O O O Si O O O Si O O O O O Si O Si Si Si Si Si Si O O O O O Si Si O O O Si O O Si O Si Si O O Si O Si O O O O Si O O O O O Si O O Hf O O O O O O O O Hf Hf O Hf O O Hf O O O O O O O O O Hf Hf Hf Hf Hf Hf Hf O Hf O O O O O Hf Hf Hf Hf O O O Hf O O O Hf O O O Hf O O O O O Hf Hf O O O O Hf O Hf O O O O Pa O Ge Ge Ge Ge O O O Ge O O Ge O O O O O O O O Pa O", "tags": "0010100110000100011111110000010100001110001101101101011001100100011011102112212211121121212121122212121112211112112122112222112222121221121212211111111111111111111111111", "positions_angstrom": [[4.132, 8.754, 5.791], [2.688, 8.373, 5.089], [9.819, 0.583, 13.658], [7.721, 10.191, 6.152], [9.106, 9.714, 14.24], [3.812, 10.216, 6.399], [1.936, 1.716, 5.909], [4.186, 4.539, 10.325], [7.428, 7.578, 14.138], [5.612, 3.394, 6.503], [0.353, 2.418, 7.999], [10.269, 0.332, 6.505], [8.254, 7.881, 8.326], [9.264, 2.817, 10.184], [8.756, 3.938, 7.761], [3.432, 5.638, 8.209], [9.342, 2.672, 8.592], [4.276, 10.163, 10.14], [2.728, 5.173, 12.079], [9.087, 1.266, 12.387], [3.515, 3.521, 11.442], [8.113, 7.479, 9.836], [6.4, 1.748, 13.198], [1.664, 6.569, 10.145], [0.407, 1.832, 6.461], [3.043, 1.366, 8.179], [9.001, 9.326, 8.309], [4.945, 4.82, 6.079], [0.233, 7.231, 5.41], [1.154, 6.874, 12.787], [9.237, 6.753, 5.849], [3.689, 7.92, 9.217], [8.638, 3.799, 6.134], [2.546, 6.866, 8.834], [3.883, 5.871, 6.654], [1.753, 7.31, 5.936], [2.3, 6.736, 11.647], [9.132, 2.787, 11.787], [3.896, 2.196, 10.471], [9.83, 2.774, 5.634], [2.514, 5.866, 5.759], [5.71, 3.415, 8.107], [1.898, 0.601, 10.609], [4.302, 8.582, 10.515], [7.04, 8.724, 5.933], [8.057, 3.643, 12.586], [4.136, 5.266, 15.957], [8.46, 1.379, 8.115], [5.613, 4.19, 9.581], [0.861, 0.529, 13.133], [4.424, 7.41, 6.679], [8.324, 8.523, 15.071], [5.634, 8.903, 5.129], [6.824, 6.805, 10.512], [2.026, 1.127, 12.155], [9.16, 6.843, 7.472], [8.917, 5.226, 5.421], [3.283, 0.919, 9.745], [5.608, 6.751, 17.58], [3.354, 1.25, 6.61], [6.888, 8.104, 7.454], [10.402, 3.648, 12.326], [7.098, 3.296, 5.838], [4.581, 2.198, 6.099], [8.854, 0.055, 7.265], [7.478, 6.163, 11.813], [6.241, 4.836, 13.76], [1.863, 7.658, 7.556], [5.775, 8.007, 10.83], [7.649, 5.416, 16.185], [4.257, 6.67, 16.673], [8.114, 7.74, 5.186], [9.455, 1.633, 23.626], [6.657, 1.66, 18.328], [0.776, 7.431, 18.764], [6.646, 1.63, 23.676], [9.456, 5.135, 23.623], [3.313, 8.595, 20.069], [1.716, 3.382, 21.864], [4.211, 8.631, 23.627], [5.523, 5.064, 19.492], [7.788, 3.35, 18.154], [1.525, 1.321, 18.395], [0.25, 10.38, 23.252], [1.82, 1.892, 16.395], [4.196, 3.463, 19.474], [4.206, 1.638, 23.622], [8.249, 5.142, 19.963], [8.083, 1.632, 22.153], [2.987, 1.609, 19.865], [4.247, 6.881, 21.667], [2.86, 10.252, 17.968], [9.462, 8.633, 23.626], [2.004, 9.71, 15.553], [1.319, 6.394, 16.36], [4.203, 5.135, 23.627], [6.645, 5.131, 23.677], [4.241, 3.388, 21.667], [7.1, 5.278, 18.091], [5.5, 6.882, 23.252], [9.534, 6.778, 19.57], [2.834, 5.133, 22.151], [9.478, 3.369, 19.47], [4.459, 6.903, 19.588], [3.552, 3.346, 16.127], [6.966, 3.382, 21.863], [0.253, 6.882, 23.248], [7.923, 7.219, 18.341], [8.201, 1.679, 19.984], [5.475, 1.628, 19.84], [0.242, 1.637, 19.928], [9.492, 3.381, 21.669], [1.508, 5.456, 18.299], [4.093, 10.142, 15.944], [8.083, 5.132, 22.152], [4.276, 10.318, 19.438], [9.495, 10.38, 21.668], [1.396, 5.132, 23.674], [4.485, 3.281, 12.755], [9.416, 10.517, 19.589], [1.396, 1.631, 23.68], [6.652, 8.633, 23.678], [6.969, 10.381, 21.86], [5.495, 3.382, 23.25], [5.724, 8.687, 19.216], [3.919, 8.1, 16.046], [6.971, 6.883, 21.866], [5.503, 10.38, 23.251], [1.719, 10.382, 21.864], [4.246, 10.379, 21.669], [5.325, 0.174, 17.558], [9.496, 6.883, 21.666], [2.6, 3.675, 18.019], [2.838, 8.633, 22.152], [2.832, 1.632, 22.153], [0.334, 4.915, 19.827], [3.037, 5.243, 20.012], [1.722, 6.884, 21.858], [3.194, 6.731, 17.987], [10.746, 3.381, 23.253], [8.846, 8.648, 20.105], [8.087, 8.632, 22.154], [1.402, 8.63, 23.675], [7.781, 10.333, 18.363], [6.4, 3.358, 10.729], [0.264, 10.176, 18.109], [0.996, 4.854, 13.5], [3.344, 7.969, 11.727], [7.034, 8.733, 17.962], [4.856, 1.12, 13.599], [9.358, 5.754, 15.964], [0.22, 2.568, 16.01], [9.539, 7.691, 15.906], [2.241, 3.786, 14.727], [5.127, 3.039, 17.676], [6.292, 3.441, 12.541], [10.313, 2.53, 17.733], [4.275, 1.703, 15.262], [7.577, 5.925, 13.516], [9.293, 5.743, 14.094], [3.405, 0.578, 12.807], [9.783, 1.54, 15.001], [9.793, 5.476, 17.735], [7.258, 8.997, 16.241], [10.376, 4.205, 15.55], [2.128, 2.777, 12.095], [6.273, 5.689, 9.47], [1.294, 8.444, 16.846], [5.194, 10.047, 14.382]]}, "run_times": ["melt and quench of 2 cells with the learned potential PET-MAD, 64 runs (169 atoms): 3,075 to 6,263 s each on 4 vCPUs (AMD EPYC, Intel Xeon).", "r²SCAN relaxation, 128 runs (169 atoms): 196 to 2,552 s each on 16 vCPUs (AMD EPYC, Intel Xeon).", "HSE06 single point, 4 runs (169 atoms): 433 to 587 s each on 16 vCPUs (AMD EPYC)."]}